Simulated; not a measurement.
{"formula": "V6GaAl2", "space_group": "P-1", "property": "relaxed structure and formation energy", "method": {"name": "r²SCAN", "program": "dft", "known_error": "On magnetic metals in our tests, it missed measured formation enthalpies by 0.08 eV per atom and volumes by 2% on average. Its competing phases and elements may have used any of our builds. Put on one zero, their energies agreed within 0.13 meV per atom in nine of ten, but about one magnetic run in fifty ended in another state."}, "notes": ["A learned potential took the relaxation's first steps, and DFT finished it. No distortion of lower symmetry was looked for, except any that an order of spins or orbitals brings, so the crystal may be unstable against one.", "In our tests the cohesive energies of 22 transition metals missed by 0.4 eV per atom on average, and a compound carries its elements' errors in proportion.", "The states at the Fermi level are averaged over about 0.1 eV.", "A label such as V1 counts that element's sites, in the structure's order.", "The formation energy is relative to bcc V, α-Ga and fcc Al.", "Our list of phases has no other structure of this formula, so none was compared."], "caution": "Some of these results are doubtful; see the notes after them.", "values": {"formation_energy_eV_per_atom": -0.205, "energy_above_hull_meV_per_atom": 97, "cohesive_energy_eV_per_atom": 4.43, "band_gap_eV": 0.0, "states_at_fermi_level_per_eV_per_atom": 0.79, "unenhanced_sommerfeld_coefficient_mJ_per_K2_per_mol_of_atoms": 1.85, "density_g_per_cm3": 5.71, "volume_Å3_per_atom": 13.88, "magnetic_order": "antiferromagnetic", "kind_of_order_is_decided_in_this_method": false, "net_moment_μB_per_formula_unit": 0.0, "dimensions_of_bonding": 3, "is_polar": false, "nearest_neighbours_Å": {"V–V": 2.5, "V–Ga": 2.59, "V–Al": 2.6}, "neighbours": {"V1": "10 V at 2.50 to 3.27 Å and 4 Al at 2.61 to 2.99 Å", "V2": "8 V (5 at 2.56 to 2.66 and 3 at 3.02 to 3.30 Å), 2 Ga at 2.59 and 2.94 Å and 4 Al at 2.60 to 2.98 Å", "V3": "10 V at 2.50 to 3.19 Å, 2 Ga at 2.64 and 2.92 Å and 2 Al at 2.77 and 2.98 Å", "Ga": "8 V at 2.59 to 2.94 Å, 2 Ga at 2.61 Å and 2 Al at 2.72 Å", "Al": "10 V at 2.60 to 2.99 Å, 2 Al at 2.61 Å and 1 Ga at 2.72 Å"}, "lowest_mixture_of_other_formulas": [{"formula": "V3Ga", "space_group": "Fm-3m", "share_of_atoms": 0.444, "formation_energy_eV_per_atom": -0.278, "structure_is_from": "our own calculations"}, {"formula": "VAl", "space_group": "P2_1/m", "share_of_atoms": 0.333, "formation_energy_eV_per_atom": -0.351, "structure_is_from": "OQMD"}, {"formula": "V3Al", "space_group": "Fm-3m", "share_of_atoms": 0.222, "formation_energy_eV_per_atom": -0.278, "structure_is_from": "our own calculations"}], "energy_above_that_mixture_meV_per_atom": 97}, "structure": {"cell": {"a": 2.606, "b": 6.756, "c": 7.335, "alpha": 98.65, "beta": 92.6, "gamma": 101.12}, "sites": [["V", "2i", 0.058, 0.3176, 0.5575], ["V", "2i", 0.2095, 0.6747, 0.1097], ["V", "2i", 0.3411, 0.9971, 0.6669], ["Ga", "1a", 0, 0, 0], ["Al", "2i", 0.41, 0.3544, 0.2327]], "relaxed_in": "r²SCAN", "before_relaxation": {"source": "a calculated one from the Alexandria database", "space_group": "P-1", "cell": {"a": 2.618, "b": 6.773, "c": 7.335, "alpha": 98.65, "beta": 92.95, "gamma": 100.8}, "sites": [["V", "2i", 0.063, 0.317, 0.5588], ["V", "2i", 0.2053, 0.6725, 0.1108], ["V", "2i", 0.343, 0.9992, 0.6672], ["Ga", "1a", 0, 0, 0], ["Al", "2i", 0.4123, 0.3526, 0.2331]]}}, "notes_on_the_results": {"notes": ["The hull is built from a list of measured and predicted phases of these elements, in the same method. Most of those were relaxed by a learned potential and then loosely by DFT, which in a few left the potential's cell as it was. Where a further search of such a phase's structure and magnetic order ended lower and lowers the hull, that result counts.", "The magnetic order is undecided, since the lowest states are too close to rank with confidence. DFT often gives a metal weak moments that the real one lacks, so this one's may not be real."]}, "run_times": {"relaxation_and_ground_state": ["The learned potential PET-OMat, first guess at the structure, which DFT may not use (9 atoms): 11 s on 4 vCPUs (AMD EPYC).", "r²SCAN single point, 2 runs (9 atoms, 81 k-points, spin-polarised): 22 to 23 s each on 4 vCPUs (AMD EPYC).", "r²SCAN single point, 18 runs: from 7 s (9 atoms, 336 k-points, light settings) to 85 s (18 atoms, 420 k-points, spin-polarised) on 16 vCPUs, summing to 7.2 min.", "r²SCAN relaxation, 5 runs: from 15 s (9 atoms, 336 k-points, 5 steps) to 43 s (18 atoms, 160 k-points, spin-polarised, 6 steps) on 16 vCPUs (AMD EPYC), summing to 2.5 min.", "r²SCAN single point with band energies (18 atoms, 420 k-points, bands at 490 k-points, spin-polarised): 97 s on 16 vCPUs (AMD EPYC).", "Together these used 3.1 vCPU-hours."]}}